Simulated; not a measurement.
{"formula": "Zn(NH3)CO3", "space_group": "Pna2_1", "property": "point defect", "of": {"defect": "F on O's site", "site": ["O", "4a", 0.218, 0.9687, 0.1745]}, "method": {"name": "HSE06 supercell at one k-point, with the atoms held where r²SCAN+rVV10 left them after a search in PBEsol, and corrected for its size", "program": "VASP 6.6.1, with our DFT code for the band gap and the permittivities, and pydefect 0.10.1 for the correction"}, "notes": ["Charges from +1 to −1 were calculated, in a supercell of 72 atoms whose images lie 9.2 Å apart. There, at one mean-value k-point, away from Γ, VASP relaxed 13 defect structures with PBEsol, and then, with r²SCAN+rVV10, the best at each charge that the defect held. A relaxation stops, often at its first step in the second functional, once it is predicted to gain under 4 meV more in the first or 8 meV in the second, and that gain is counted. One that runs out of steps may have up to 50 meV left. The size correction (after Kumagai and Oba) uses a static permittivity of 4.5 to 5.2 by axis. Of three sites it is on the one that is lowest at a charge of +1, by 0.09 and 0.10 eV in PBEsol. Its other charges were started only there, and on another site its levels may differ.", "Only the nearest neighbours are listed, so longer bonds may be left out.", "The remaining notes are on the crystal's structure and ground state.", "The gap in r²SCAN+rVV10 is typically 20 to 30% too narrow, by our tests."], "caution": "Some of these results are doubtful; see the notes after them.", "structure": {"cell": {"a": 9.197, "b": 7.544, "c": 5.256}, "sites": [["Zn", "4a", 0.1426, 0.1825, 0], ["C", "4a", 0.122, 0.8616, 0.2578], ["O", "4a", 0.0148, 0.1065, 0.7241], ["O", "4a", 0.1606, 0.7188, 0.3731], ["O", "4a", 0.218, 0.9687, 0.1745], ["N", "4a", 0.0607, 0.3455, 0.2605], ["H", "4a", 0.0446, 0.6304, 0.7112], ["H", "4a", 0.0612, 0.2818, 0.4321], ["H", "4a", 0.11, 0.4654, 0.2861]], "relaxed_in": "r²SCAN+rVV10", "starting_structure": "a calculated one from the Materials Project"}, "values": {"host_band_gap_eV": 5.8, "stable_charges": [1, -1], "transition_levels": [{"charges": "+1/-1", "above_valence_band_eV": 3.36, "below_conduction_band_eV": 2.44}]}, "ground_state": {"method": "r²SCAN+rVV10", "program": "our DFT code", "energy_above_hull_meV_per_atom": 3, "magnetic_order": "none"}, "notes_on_the_results": {"notes": ["VASP then ran HSE06 on three of the defect's structures and on the perfect cell, with the atoms held. Those are the states that were stable in r²SCAN or might become so, and the hybrid hasn't tested any other charge. The valence-band top is the perfect cell's highest level, moved by r²SCAN's step from its k-point to the true top, and the gap of 5.8 eV is HSE06's by our DFT code.", "As the Fermi level rises through the gap, the defect's charge goes from +1 to −1. (+1/−1) lies 3.36 eV above the valence-band top and 2.44 eV below the conduction-band bottom. It takes more than one electron at once (negative U), and there the charge 0 lies 0.61 eV higher.", "Counting from the valence-band top, the study from r²SCAN+rVV10's energies, in the same gap, has (+1/−1) at 3.15 eV.", "At a charge of +1, it has 1 C at 1.40 Å, where O had 1 C at 1.27 Å and 1 Zn at 1.98 Å (of which 1 Zn is now 2.43 Å away). At a charge of −1, it has 1 H at 1.59 Å and 2 Zn at 2.13 to 2.26 Å, where O had 1 C at 1.27 Å and 1 Zn at 1.98 Å (of which 1 C is now 2.73 Å away), and lies 1.4 Å off the site, and 2 H atoms have moved 0.6 to 0.8 Å off their sites.", "At a charge of +1, HSE06 leaves a force of 0.7 eV/Å, net of any in the perfect cell, on an atom, so that state might gain up to some tenths of an eV by relaxing.", "HSE06 often makes so wide a gap too narrow, by a few tenths of an eV or, in the widest, by over 2 eV, so levels may lie further from one edge or both than is given, and one just inside the true gap may be missed."], "on_the_method": {"known_error": "Twenty donors' levels were 0.13 eV from measured ones on average, but the eight deeper than 0.1 eV were 0.3 off and the worst 1.2."}}, "run_times": {"this_property": ["Our DFT code, r²SCAN single point (36 atoms, 45 k-points): 16 s on 4 vCPUs (AMD EPYC).", "Our DFT code, r²SCAN single point (36 atoms, 120 k-points): 16 s on 16 vCPUs (AMD EPYC).", "Our DFT code, r²SCAN single point with band energies (36 atoms, 45 k-points, bands at 54 k-points): 19 s on 16 vCPUs (AMD EPYC).", "Our DFT code, r²SCAN single point with band energies (36 atoms, 45 k-points, bands at 4 k-points): 25 s on 4 vCPUs (AMD EPYC).", "Our DFT code, HSE06 single point (36 atoms, 18 k-points): 58 s on 16 vCPUs (AMD EPYC).", "Our DFT code, r²SCAN single point with band energies (36 atoms, 64 k-points, bands at 4 k-points): 11 s on 16 vCPUs (AMD EPYC).", "Our DFT code, r²SCAN DFPT Γ-point phonons, permittivity and Born charges with their ground state (36 atoms, 45 k-points, further k-points of its own for the field's response): 84 s on 16 vCPUs (AMD EPYC).", "pydefect, finite-size charge corrections, 14 runs: 2 s each on 4 vCPUs, summing to 28 s.", "Its runs, timed or not, include those on the perfect crystal, and the semilocal search for the defect's structures."]}}